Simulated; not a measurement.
{"formula": "BaSr2Au9", "space_group": "R-3m", "property": "Mössbauer parameters", "of": {"nucleus": "197Au"}, "method": {"name": "r²SCAN", "program": "dft", "known_error": "Those of linear gold(I) were 11 to 38% too small, and those of square-planar gold(III) up to 1.9 mm/s off, most of all where the measured one is near zero."}, "notes": ["Spin–orbit coupling is left out, which can move the gradients at and beside Au. In our tests it moved some heavy elements' by next to nothing, and Bi's in Bi₂Se₃ by over half.", "Where the asymmetry is near 1, the signs and Vzz's axis say little.", "The line was fitted to shifts from −1.47 to +2.45 mm/s, so one outside that range may be further off."], "values": {"sites": {"Au1": {"isomer_shift_mm_per_s": null, "quadrupole_splitting_mm_per_s": -2.51, "Vzz_1e21_V_per_m2": -23.7, "asymmetry": 0, "Vzz_axis": "along c"}, "Au2": {"isomer_shift_mm_per_s": null, "quadrupole_splitting_mm_per_s": -2.46, "Vzz_1e21_V_per_m2": -23.2, "asymmetry": 0, "Vzz_axis": "along c"}, "Au3": {"isomer_shift_mm_per_s": null, "quadrupole_splitting_mm_per_s": 2.3, "Vzz_1e21_V_per_m2": 18.9, "asymmetry": 0.96, "Vzz_axis": "at right angles to c"}}}, "structure": {"cell": {"a": 5.775, "c": 28.039}, "sites": [["Ba", "3a", 0, 0, 0], ["Sr", "6c", 0, 0, 0.1426], ["Au", "3b", 0, 0, 0.5], ["Au", "6c", 0, 0, 0.3326], ["Au", "18h", 0.1657, 0.8343, 0.2489]], "relaxed_in": "r²SCAN", "starting_structure": "a calculated one from the Alexandria database"}, "ground_state": {"method": "r²SCAN", "program": "dft", "energy_above_hull_meV_per_atom": 59, "magnetic_order": "none"}, "notes_on_the_results": {"notes": ["The parameters are for atoms at rest. Velocities are for the γ ray of 77.3 keV. The splitting has the sign of eQVzz, for the ground level's tabulated quadrupole moment Q of +547 mb (Stone, IAEA, INDC(NDS)-0833, 2021). A site's number counts its element's sites in the structure's order.", "At Au1 the isomer shift comes out as +2.62 mm/s.", "At Au2 the isomer shift comes out as +2.85 mm/s.", "At Au3 the isomer shift comes out as +2.18 mm/s.", "By Löwdin's projections in the DFT code, Au1's d orbitals hold 9.70 electrons, and dxy + dx²−y² − (dxz + dyz)/2 − dz² is +0.01, with z along the axis of Vzz; Au2's d orbitals hold 9.74 electrons, and dxy + dx²−y² − (dxz + dyz)/2 − dz² is +0.02, with z along the axis of Vzz; Au3's d orbitals hold 9.71 electrons, and dxy + dx²−y² − (dxz + dyz)/2 − dz² is 0.00, with z along the axis of Vzz. These counts move charge from anions to cations, so they compare only between sites with like neighbours, and to about 0.03 electron. A positive imbalance makes Vzz more positive, but uneven p orbitals, which aren't counted, often outweigh it.", "The isomer shift is against a source in Pt, from the density at the nucleus by a straight line that is fitted to the measured shifts of 12 sites. It misses those by nearly a fifth of their range, so the shift isn't given as a value."]}, "run_times": {"this_property": ["r²SCAN single point with electric field gradients (12 atoms, 864 k-points): 2.7 min on 4 vCPUs (Intel Xeon).", "r²SCAN single point with electric field gradients on a coarser k-mesh as a check (12 atoms, 392 k-points): 57 s on 4 vCPUs (Intel Xeon).", "r²SCAN single point (12 atoms, 392 k-points): 35 s on 4 vCPUs (AMD EPYC).", "Together these used 17 vCPU-minutes."]}}